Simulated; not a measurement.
{"formula": "MgNi6In8", "space_group": "R-3", "property": "relaxed structure and formation energy", "method": {"name": "r²SCAN", "program": "dft", "known_error": "On alloys and other crystals with few anions or none in our tests, it missed measured formation enthalpies by 0.05 eV per atom and volumes by 1.5% on average. Its competing phases and elements may have used any of our builds. Put on one zero, their energies agreed within 0.13 meV per atom in nine of ten, but about one magnetic run in fifty ended in another state."}, "notes": ["A learned potential took the relaxation's first steps, and DFT finished it. No distortion of lower symmetry was looked for, except any that an order of spins or orbitals brings, so the crystal may be unstable against one.", "The hull is built from a list of measured and predicted phases of these elements, in the same method. Most of those were relaxed by a learned potential and then loosely by DFT, which in a few left the potential's cell as it was.", "In our tests the cohesive energies of 22 transition metals missed by 0.4 eV per atom on average, and a compound carries its elements' errors in proportion.", "The states at the Fermi level are averaged over about 0.1 eV.", "A label such as In1 counts that element's sites, in the structure's order.", "The formation energy is relative to hcp Mg, ferromagnetic fcc Ni and tetragonal In.", "Our list of phases has no other structure of this formula, so none was compared."], "values": {"formation_energy_eV_per_atom": -0.227, "energy_above_hull_meV_per_atom": 0, "cohesive_energy_eV_per_atom": 3.48, "band_gap_eV": 0.0, "states_at_fermi_level_per_eV_per_atom": 0.33, "unenhanced_sommerfeld_coefficient_mJ_per_K2_per_mol_of_atoms": 0.78, "density_g_per_cm3": 8.22, "volume_Å3_per_atom": 17.43, "magnetic_order": "none", "dimensions_of_bonding": 3, "is_polar": false, "nearest_neighbours_Å": {"Ni–In": 2.59, "Mg–Ni": 2.65}, "neighbours": {"Mg": "6 Ni at 2.65 Å and 6 In at 3.06 Å", "Ni": "7 In at 2.59 to 2.81 Å, 1 Mg at 2.65 Å and 3 Ni (1 at 2.90 and 2 at 2.95 Å)", "In1": "6 Ni (3 at 2.62 and 3 at 2.63 Å) and 6 In (3 at 3.16 and 3 at 3.17 Å)", "In2": "5 Ni at 2.59 to 2.81 Å, 5 In at 2.95 to 3.17 Å and 1 Mg at 3.06 Å"}, "lowest_mixture_of_other_formulas": [{"formula": "Ni2In3", "space_group": "P-3m1", "share_of_atoms": 0.667, "formation_energy_eV_per_atom": -0.223, "structure_is_from": "the Materials Project"}, {"formula": "MgNiIn", "space_group": "Fddd", "share_of_atoms": 0.2, "formation_energy_eV_per_atom": -0.218, "structure_is_from": "Alexandria"}, {"formula": "NiIn", "space_group": "P6/mmm", "share_of_atoms": 0.133, "formation_energy_eV_per_atom": -0.222, "structure_is_from": "the Materials Project"}], "energy_above_that_mixture_meV_per_atom": -5}, "structure": {"cell": {"a": 7.575, "c": 15.787}, "sites": [["Mg", "3a", 0, 0, 0], ["Ni", "18f", -0.0028, 0.3307, 0.6195], ["In", "6c", 0, 0, 0.3319], ["In", "18f", 0.0045, 0.3247, 0.1171]], "relaxed_in": "r²SCAN", "before_relaxation": {"source": "a guess, made by putting other elements into a known structure and scaling its cell", "space_group": "R-3", "cell": {"a": 7.544, "c": 15.867}, "sites": [["Mg", "3a", 0, 0, 0], ["Ni", "18f", 0.0004, 0.3342, 0.6169], ["In", "6c", 0, 0, 0.3324], ["In", "18f", 0.0036, 0.3256, 0.1177]]}}, "notes_on_the_results": {"notes": ["No lower state came from starting with parallel spins."]}, "run_times": {"relaxation_and_ground_state": ["The learned potential PET-OMat, first guess at the structure, which DFT may not use (15 atoms): 10 s on 4 vCPUs (Intel Xeon).", "r²SCAN single point, 2 runs (15 atoms): 21 s (5×5×5 k-mesh, light settings) and 27 s (50 k-points, spin-polarised) on 4 vCPUs (Intel Xeon).", "r²SCAN single point, 3 runs (15 atoms): from 7 s (5×5×5 k-mesh, spin-polarised, light settings) to 15 s (400 k-points) on 16 vCPUs (AMD EPYC), summing to 34 s.", "r²SCAN relaxation, 2 runs (15 atoms): 26 s (162 k-points, 5 steps) and 26 s (400 k-points, 4 steps) on 16 vCPUs.", "r²SCAN single point with band energies (15 atoms, 162 k-points, bands at 172 k-points): 22 s on 16 vCPUs (AMD EPYC).", "Together these used 33 vCPU-minutes."]}}